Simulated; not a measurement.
{"formula": "Fe3Ni4Al", "space_group": "I4/mmm", "property": "optical response and colour of a metal", "method": {"name": "r²SCAN", "program": "dft", "known_error": "In our tests on 21 metals, its reflectance near 633 nm missed the measured one by 4 percentage points in the median, but by 19 to 28 in copper, TiN and AuAl₂, and in an earlier test by 38 in VN."}, "notes": ["The spectrum is that of independent particles, without local fields or spin–orbit coupling. The free electrons' damping isn't calculated, but taken as 0.1 eV. The transitions between bands are smeared by 0.1 eV, and their lifetimes, which would smooth peaks and dips, are left out.", "A reflectance is a flat surface's at normal incidence, and the colour is that of its mirror reflection in daylight. They and ε are means over polarisations. The film is free-standing and has that mean ε, and the sunlight is AM1.5G. The sphere is far smaller than the wavelength, and a value for a range is a mean over photon energy. The dip is the lowest clear local minimum from 390 to 750 nm, and its place is only rough.", "These are the figures of the magnetic order that is given, and can change much with that order. The plasma energy and colour can be far off if the moments are false.", "The lowest plasmon is taken as the first energy at which ε₁ rises through zero with an ε₂ under 2, or under 5 if that zero is sharp. The strongest peak of energy loss can lie far higher. Over 8 eV ε₁ often grazes zero, so the plasmon can be many eV wide, and another zero could have counted. Its energy hasn't been tested against measurement.", "The remaining notes are on the crystal's structure and ground state.", "r²SCAN puts the magnetic metals Cr, Fe and Co too low in energy beside many of their compounds, so one that has been made can seem unstable, most of all where that element is among its competing phases.", "r²SCAN can give a metal moments that are too large, or that the real one lacks, and can choose the wrong order."], "values": {"unscreened_plasma_energy_of_free_electrons_eV": 6.1, "polarisation_of_plasmon_and_onset": "none, as they are those of the mean ε", "lowest_plasmon_eV": 12.92, "interband_onset_eV": null, "reflectance_percent": {"450 nm": 61, "550 nm": 60, "633 nm": 58, "650 nm": 57}, "permittivity_at_633_nm": {"ε1": -0.81, "ε2": 25}, "dip_in_reflectance": {"wavelength_nm": 720, "reflectance_percent": 55}, "interband_ε2": {"0.5 eV": 37, "0.75 eV": 28, "1 eV": 23, "1.25 eV": 20, "1.5 eV": 20, "2 eV": 25, "3 eV": 13, "5 eV": 5.9}, "plasmonic_quality_−ε1/ε2_at_633_nm": 0.03, "colour_CIELAB": {"L*": 82, "a*": -1, "b*": -1, "C*": 1}, "sunlight_absorbed_by_an_opaque_piece_percent": 36, "daylight_through_a_10_nm_film_percent": 19, "width_of_hyperbolic_range_eV": 0.0, "absorption_of_a_small_sphere_in_water_um2_per_um3": {"400 to 700 nm": 14, "700 to 1350 nm": 5.8}, "mean_interband_ε2_from_800_to_2500_nm": 24}, "structure": {"cell": {"a": 3.636, "c": 13.785}, "sites": [["Fe", "2a", 0, 0, 0], ["Fe", "4e", 0, 0, 0.2519], ["Ni", "8g", 0, 0.5, 0.1233], ["Al", "2b", 0, 0, 0.5]], "relaxed_in": "r²SCAN", "starting_structure": "a calculated one from the Alexandria database"}, "ground_state": {"method": "r²SCAN", "program": "dft", "energy_above_hull_meV_per_atom": 39, "magnetic_order": "ferromagnetic"}, "notes_on_the_results": {"notes": ["The mean ε₁ first rises through zero at 1.72 eV, but with an ε₂ of 22 that is too damped to count as a plasmon. The lowest zero that is sharp, or has little loss, is the plasmon at 12.92 eV.", "Up to 8 eV, the mean ε₂ of the transitions between bands has local peaks of 25 at 2.0 eV and 6.0 at 6.8 eV. It is already over 1 at 0.3 eV, the lowest energy that is looked at, so no onset is given. A clear window, in which it stays under 1 just above the plasmon, is looked for only where the plasmon lies under 5 eV.", "At 633 nm, by axis, ε is −1.3 + 26i across c and 0.23 + 23i along c. Depending on the polarisation, it reflects 59% across c and 56% along c, a contrast of 3 points.", "The absorption of a small sphere of it in water has no strong, clear peak between 0.5 and 5 eV, but rises to 84 μm² per μm³ by 5 eV. The sphere's plasmon needs ε₁ near −3.5 and a small ε₂.", "From 6.22 eV to 6.40 eV, ε₁ is negative for one polarisation and positive for another, and that is the widest of several such stretches. But to count as hyperbolic it has to be larger in size than ε₂ in both, and no such range is 0.05 eV wide. Within that stretch it comes nearest at 6.35 eV, where ε is −0.17 + 4.5i across c and 0.19 + 5.3i along c."]}, "run_times": {"this_property": ["r²SCAN single point with independent-particle optics (8 atoms, 1,125 k-points, 136 bands, k·p interpolation between the k-points, spin-polarised): 3.0 min on 4 vCPUs (AMD EPYC)."]}}